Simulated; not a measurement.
{"formula": "BiZrSbO6", "space_group": "P-31c", "property": "Bader charges", "method": {"name": "r²SCAN, with Bader's analysis of the density", "program": "our DFT code", "known_error": "In our tests on over 100 crystals, our DFT code's and VASP's mean charges of an element differed by 0.01 e in the median, and by about 0.3 e at most, in perchlorates, where our DFT code's match a calculation with all the electrons."}, "notes": ["A Bader charge is not an oxidation state: in a salt it's usually smaller, and in an alloy it also counts how the atoms share the space.", "Our own script averages the atoms' charges, and gives any maximum of the density on a bond between two like atoms of a non-metal or metalloid to those atoms.", "The values leave out spin–orbit coupling.", "The remaining notes are on the crystal's structure and ground state.", "With spin–orbit coupling a gap in r²SCAN is usually too narrow, so it needn't be nearer the real one than the gap without."], "values": {"mean_charges_e": {"Bi": 2.1, "Zr": 2.68, "Sb": 3.05, "O": -1.3}, "mean_basin_volumes_Å3": {"Bi": 18.3, "Zr": 10.2, "Sb": 9.0, "O": 14.7}}, "structure": {"cell": {"a": 5.432, "c": 9.808}, "sites": [["Bi", "2b", 0, 0, 0], ["Zr", "2c", "1/3", "2/3", 0.25], ["Sb", "2d", "2/3", "1/3", 0.25], ["O", "12i", 0.0157, 0.3717, 0.6389]], "relaxed_in": "r²SCAN", "starting_structure": "a calculated one from the Alexandria database"}, "ground_state": {"method": "r²SCAN", "program": "our DFT code", "energy_above_hull_meV_per_atom": 89, "magnetic_order": "none"}, "notes_on_the_results": {"notes": ["The remaining notes are on the crystal's structure and ground state.", "Without spin–orbit coupling, a wide gap in r²SCAN of an oxide of Bi is typically within about 10% of the measured edge of absorption."]}, "run_times": {"this_property": ["Our DFT code, r²SCAN single point with Bader charges (18 atoms, 196 k-points): 26 s on 4 vCPUs (AMD EPYC)."]}}